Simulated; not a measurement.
{"formula": "MgHfIrAl", "space_group": "F-43m", "property": "Bader charges", "method": {"name": "r²SCAN, with Bader's analysis of the density", "program": "our DFT code", "known_error": "In our tests on over 100 crystals, our DFT code's and VASP's mean charges of an element differed by 0.01 e in the median, and by about 0.3 e at most, in perchlorates, where our DFT code's match a calculation with all the electrons."}, "notes": ["A Bader charge is not an oxidation state: in a salt it's usually smaller, and in an alloy it also counts how the atoms share the space.", "Our own script averages the atoms' charges, and gives any maximum of the density on a bond between two like atoms of a non-metal or metalloid to those atoms.", "The values leave out spin–orbit coupling.", "The remaining notes are on the crystal's structure and ground state.", "In an intermetallic compound, boride, carbide or silicide of a transition metal, the gap in r²SCAN can be too wide as well as too narrow."], "values": {"mean_charges_e": {"Mg": 1.55, "Hf": 1.33, "Ir": -4.03, "Al": 1.14}, "mean_basin_volumes_Å3": {"Mg": 5.4, "Hf": 14.6, "Ir": 34.7, "Al": 10.5}}, "structure": {"cell": {"a": 6.387}, "sites": [["Mg", "4a", 0, 0, 0], ["Hf", "4c", 0.25, 0.25, 0.25], ["Ir", "4b", 0.5, 0.5, 0.5], ["Al", "4d", 0.75, 0.75, 0.75]], "relaxed_in": "r²SCAN", "starting_structure": "a calculated one from the Open Quantum Materials Database"}, "ground_state": {"method": "r²SCAN", "program": "our DFT code", "energy_above_hull_meV_per_atom": 56, "magnetic_order": "none"}, "run_times": {"this_property": ["Our DFT code, r²SCAN single point with Bader charges (4 atoms, 8×8×8 k-mesh): 7 s on 4 vCPUs (AMD EPYC)."]}}